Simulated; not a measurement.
{"formula": "Y2WCrSi2C", "space_group": "Cm", "property": "plasma frequency and Fermi velocity", "method": {"name": "r²SCAN", "program": "The DFT code and BoltzTraP2 26.3.1", "known_error": "In our tests on 28 metals, its plasma frequencies missed the measured ones by 13% in the median and were mostly too high, most of all in the magnets Fe and FeSn, at 1.7 and 2.6 times the measured."}, "notes": ["BoltzTraP2 interpolated the bands from 1224 irreducible k-points. The sums over the Fermi surface are at 300 K, without spin–orbit coupling. The plasma frequency is Drude's, unscreened. All electrons are taken to have one mean free path λ, which isn't calculated. Correlations that make electrons heavier are left out.", "These are the figures of the magnetic order that is given, and can change much with that order.", "The remaining notes are on the crystal's structure and ground state.", "r²SCAN puts the magnetic metals Cr, Fe and Co too low in energy beside many of their compounds, so one that has been made can seem unstable, most of all where that element is among its competing phases.", "r²SCAN can give a metal moments that are too large, or that the real one lacks, and can choose the wrong order."], "values": {"plasma_frequency_eV": 2.38, "rms_fermi_velocity_1e5_m_per_s": 3.73, "resistivity_times_mean_free_path_1e-16_ohm_m2": 33.4, "lowest_plasma_frequency_eV": 1.92, "highest_plasma_frequency_eV": 2.87, "resistivity_times_mean_free_path_along_best_axis_1e-16_ohm_m2": 22.7, "resistivity_times_mean_free_path_along_worst_axis_1e-16_ohm_m2": 47.8, "spin_polarisation_of_current_percent": -24}, "structure": {"cell": {"a": 10.81, "b": 3.798, "c": 7.055, "beta": 125.54}, "sites": [["Y", "2a", 0, 0, 0], ["Y", "2a", 0.147, 0, 0.589], ["W", "2a", 0.3669, 0, 0.2154], ["Cr", "2a", 0.7793, 0, 0.373], ["Si", "2a", 0.4322, 0, 0.6212], ["Si", "2a", 0.7043, 0, 0.9614], ["C", "2a", 0.579, 0, 0.2975]], "relaxed_in": "r²SCAN", "starting_structure": "a calculated one from the Open Quantum Materials Database"}, "ground_state": {"method": "r²SCAN", "program": "dft", "energy_above_hull_meV_per_atom": 25, "magnetic_order": "ferromagnetic"}, "notes_on_the_results": {"notes": ["The plasma frequency is 2.87 eV along b, 2.24 at 6° from [10−1] and 1.92 at 23° from [101], with a root mean square of 2.38.", "The resistivity times λ is 22.7 × 10⁻¹⁶ Ω m² along b, 40.6 at 10° from [10−1] and 47.8 at 18° from [101], with a harmonic mean of 33.4.", "The mean plasma frequency is 1.46 eV for the majority spin and 1.87 eV for the minority spin, which add in squares. In these sums the two spins have 0.11 and 0.15 states per eV and atom, with root-mean-square velocities of 3.53 and 3.87 × 10⁵ m/s. With one relaxation time, the current's spin polarisation is 24%, in favour of the minority spin."]}, "run_times": {"this_property": ["r²SCAN single point with band energies, 6 runs (7 atoms, 900 k-points, spin-polarised): from 33 s (bands at 186 k-points) to 44 s (bands at 320 k-points) on 16 vCPUs (AMD EPYC), summing to 3.8 min.", "BoltzTraP2, band interpolation and Boltzmann transport, 3 runs (7 atoms, 7 bands): from 4 s (186 irreducible k-points) to 9 s (1,224 irreducible k-points) on 4 vCPUs (AMD EPYC), summing to 17 s.", "Together these used 62 vCPU-minutes."]}}